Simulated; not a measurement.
{"formula": "BaMnSi", "space_group": "Cmcm", "property": "altermagnetism and spin splitting", "method": {"name": "r²SCAN+rVV10", "program": "dft", "known_error": "Its classing of a given order agreed with a second analysis for all 137 antiferromagnets in our tests, so it is as sure as the calculated order and structure."}, "notes": ["In the calculated order, spins are opposed in all of the Mn–Mn pairs at 3.02 Å and in none at 4.26 Å. The real crystal's pattern can be another.", "The remaining notes are on the crystal's structure and ground state.", "r²SCAN+rVV10 can give a metal moments that are too large, or that the real one lacks, and can choose the wrong order.", "r²SCAN's large moments on Mn made several metals' volumes over 5% too large in our tests."], "structure": {"cell": {"a": 4.262, "b": 19.686, "c": 4.29}, "sites": [["Ba", "4c", 0, 0.1096, 0.25], ["Mn", "4c", 0, 0.7498, 0.25], ["Si", "4c", 0, 0.3171, 0.25]], "relaxed_in": "r²SCAN+rVV10", "starting_structure": "a calculated one from the Alexandria database"}, "values": {"is_altermagnet": false, "largest_spin_moment_within_a_sphere_μB": 3.65}, "ground_state": {"method": "r²SCAN+rVV10", "program": "dft", "energy_above_hull_meV_per_atom": 34, "magnetic_order": "antiferromagnetic"}, "notes_on_the_results": {"notes": ["It isn't an altermagnet, since an inversion takes one spin's atoms to the other's, which makes the two spins' bands the same at every k-point. None of the orders that were searched is one.", "The remaining notes are on the crystal's structure and ground state.", "The crystal lies 34 meV per atom above another structure of this formula, one from our own calculations in space group P4/nmm."]}}